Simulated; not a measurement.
{"formula": "C25H25BrO5", "space_group": "P1", "property": "Bader charges", "method": {"name": "r²SCAN+rVV10, with Bader's analysis of the density", "program": "our DFT code", "known_error": "In our tests on over 100 crystals, our DFT code's and VASP's mean charges of an element differed by 0.01 e in the median, and by about 0.3 e at most, in perchlorates, where our DFT code's match a calculation with all the electrons."}, "notes": ["Sites are numbered by element in the order of the structure's list, and are given only where an element's atoms differ by 0.05 e or more.", "A Bader charge is not an oxidation state: in a salt it's usually smaller, and in an alloy it also counts how the atoms share the space.", "Our own script averages the atoms' charges, and gives any maximum of the density on a bond between two like atoms of a non-metal or metalloid to those atoms.", "The remaining notes are on the crystal's structure and ground state.", "In a crystal of molecules, the gap in r²SCAN+rVV10 was typically 35 to 45% narrower than by G₀W₀ in our tests."], "structure": {"cell": {"a": 6.301, "b": 9.679, "c": 9.964, "alpha": 69.32, "beta": 75.98, "gamma": 79.95}, "sites": [["C", "1a", 0, 0, 0], ["C", "1a", -0.0109, 0.7378, 0.8104], ["C", "1a", 0.0141, 0.5066, 0.7696], ["C", "1a", 0.0394, 0.8022, 0.2413], ["C", "1a", 0.0724, 0.9441, 0.8666], ["C", "1a", 0.1809, 0.6887, 0.8669], ["C", "1a", 0.2074, 0.0567, 0.7383], ["C", "1a", 0.2022, 0.4559, 0.8311], ["C", "1a", 0.2427, 0.8048, 0.907], ["C", "1a", 0.2551, 0.2697, 0.4269], ["C", "1a", 0.2889, 0.5473, 0.8799], ["C", "1a", 0.3224, 0.0297, 0.3742], ["C", "1a", 0.3545, 0.1093, 0.4733], ["C", "1a", 0.5942, 0.0913, 0.4855], ["C", "1a", 0.6275, 0.7136, 0.28], ["C", "1a", 0.6994, 0.8349, 0.1612], ["C", "1a", 0.7049, 0.1891, 0.8869], ["C", "1a", 0.7365, 0.4446, 0.1354], ["C", "1a", 0.7636, 0.638, 0.3785], ["C", "1a", 0.8455, 0.1404, 0.9784], ["C", "1a", 0.8611, 0.2277, 0.0722], ["C", "1a", 0.8975, 0.889, 0.8176], ["C", "1a", 0.9088, 0.8779, 0.1375], ["C", "1a", 0.9048, 0.6466, 0.7595], ["C", "1a", 0.9689, 0.6822, 0.3625], ["H", "1a", 0.0716, 0.6246, 0.4425], ["H", "1a", 0.0798, 0.2739, 0.4298], ["H", "1a", 0.1509, 0.0257, 0.0179], ["H", "1a", 0.1489, 0.0371, 0.3713], ["H", "1a", 0.1992, 0.8385, 0.226], ["H", "1a", 0.2786, 0.3285, 0.4966], ["H", "1a", 0.277, 0.3447, 0.8389], ["H", "1a", 0.3329, 0.3256, 0.3141], ["H", "1a", 0.3865, 0.9132, 0.4127], ["H", "1a", 0.4094, 0.081, 0.2627], ["H", "1a", 0.4359, 0.5113, 0.9264], ["H", "1a", 0.4672, 0.678, 0.2955], ["H", "1a", 0.6199, 0.1494, 0.5551], ["H", "1a", 0.5885, 0.8951, 0.0874], ["H", "1a", 0.6156, 0.539, 0.1048], ["H", "1a", 0.601, 0.2915, 0.8815], ["H", "1a", 0.65, 0.9735, 0.529], ["H", "1a", 0.6951, 0.1354, 0.3769], ["H", "1a", 0.6876, 0.1308, 0.8161], ["H", "1a", 0.7085, 0.3913, 0.2537], ["H", "1a", 0.7423, 0.8799, 0.896], ["H", "1a", 0.7566, 0.6825, 0.7141], ["H", "1a", 0.9023, 0.4792, 0.0966], ["H", "1a", 0.8622, 0.9629, 0.7124], ["H", "1a", 0.9518, 0.4333, 0.7307], ["O", "1a", 0.2237, 0.0261, 0.6162], ["O", "1a", 0.2947, 0.1522, 0.7509], ["O", "1a", 0.3985, 0.8002, 0.9609], ["O", "1a", 0.7084, 0.3444, 0.0645], ["O", "1a", 0.9995, 0.198, 0.1468], ["Br", "1a", 0.6587, 0.4722, 0.5393]], "relaxed_in": "r²SCAN+rVV10", "starting_structure": "a measured one from the Crystallography Open Database"}, "values": {"mean_charges_e": {"C": 0.19, "H": 0.06, "O": -1.19, "Br": -0.1}, "charges_of_unlike_sites_e": {"C1": 0.06, "C2": -0.03, "C3": -0.04, "C4": -0.02, "C5": -0.01, "C6": -0.04, "C7": 1.68, "C8": -0.03, "C9": 1.02, "C10": -0.02, "C11": -0.04, "C12": -0.01, "C13": 0.43, "C14": -0.03, "C15": 0.01, "C16": -0.03, "C17": -0.06, "C18": 0.41, "C19": -0.13, "C20": -0.03, "C21": 1.62, "C22": 0.0, "C23": -0.02, "C24": -0.02, "C25": 0.0, "H1": 0.07, "H2": 0.03, "H3": 0.08, "H4": 0.04, "H5": 0.06, "H6": 0.04, "H7": 0.09, "H8": 0.02, "H9": 0.01, "H10": 0.03, "H11": 0.08, "H12": 0.06, "H13": 0.03, "H14": 0.08, "H15": 0.07, "H16": 0.08, "H17": 0.01, "H18": 0.04, "H19": 0.08, "H20": 0.05, "H21": 0.08, "H22": 0.06, "H23": 0.07, "H24": 0.05, "H25": 0.07, "O1": -1.15, "O2": -1.24, "O3": -1.21, "O4": -1.16, "O5": -1.22}, "mean_basin_volumes_Å3": {"C": 9.5, "H": 6.6, "O": 16.4, "Br": 36.6}}, "ground_state": {"method": "r²SCAN+rVV10", "program": "our DFT code", "energy_above_hull_meV_per_atom": 193, "magnetic_order": "none"}, "notes_on_the_results": {"notes": ["The basins leave out 5% of the cell, where the density is under 0.001 electrons per bohr³.", "The remaining notes are on the crystal's structure and ground state.", "Its volume ends 5% smaller than in the measured structure from which it began. The calculation leaves out thermal and zero-point expansion."]}, "run_times": {"this_property": ["Our DFT code, r²SCAN+rVV10 single point with Bader charges (56 atoms, 72 k-points): 55 s on 16 vCPUs (AMD EPYC)."]}}